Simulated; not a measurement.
{"formula": "NaSc(SeO3)2", "space_group": "Pnma", "property": "relaxed structure and ground state", "method": {"name": "vdW-DF2", "program": "VASP 6.6.1", "in_general": "The crystal is relaxed with density functional theory in VASP, a plane-wave PAW code, using vdW-DF2, a nonlocal van der Waals functional, with spin. DFT starts from a learned potential's guess (PET-MAD or PET-OMat) where that lies near the starting structure, and from the starting structure too where the guess goes far. A few collinear magnetic orders are tried wherever a moment survives, and the relaxation keeps the starting symmetry unless such an order lowers it. All this is at 0 K, for perfectly ordered crystals, without zero-point energy, spin–orbit coupling or a Hubbard U. VASP gives the energies, forces and stresses, and our own optimiser moves the atoms and the cell, with the stress corrected for the finite cutoff."}, "values": {"volume_Å3_per_atom": 15.35, "density_g_per_cm3": 3.48, "formation_energy_eV_per_atom": -1.882, "band_gap_eV": 3.71, "least_direct_gap_eV": 3.71, "magnetic_order": "none"}, "structure": {"cell": {"a": 13.021, "b": 5.637, "c": 8.367}, "sites": [["Na", "4c", 0.1031, 0.25, 0.0143], ["Sc", "4c", 0.3987, 0.25, 0.2022], ["Se", "4c", 0.2081, 0.25, 0.5006], ["Se", "4c", 0.4286, 0.25, 0.782], ["O", "4c", 0.3365, 0.25, 0.4384], ["O", "4c", 0.4726, 0.25, 0.9791], ["O", "8d", 0.0024, 0.5114, 0.1978], ["O", "8d", 0.2136, 0.0057, 0.6308]], "relaxed_in": "vdW-DF2", "starting_structure": "a measured one from the Crystallography Open Database", "before_relaxation": {"space_group": "Pnma", "cell": {"a": 12.807, "b": 5.465, "c": 8.141}, "sites": [["Na", "4c", 0.1139, 0.25, 0.0119], ["Sc", "4c", 0.4001, 0.25, 0.1999], ["Se", "4c", 0.2076, 0.25, 0.4948], ["Se", "4c", 0.4312, 0.25, 0.7818], ["O", "4c", 0.3338, 0.25, 0.4359], ["O", "4c", 0.4751, 0.25, 0.9762], ["O", "8d", 0.0029, 0.5123, 0.1993], ["O", "8d", 0.2102, 0.0089, 0.6233]]}}, "measured": ["Measured at 298 K: a = 12.807 Å, b = 5.465 Å and c = 8.141 Å (Song and Ok, Inorganic Chemistry, 2015; COD 4342919). The relaxed volume is 7.8% larger. In the measured cell, the relaxed fractional coordinates put every atom within 0.14 Å of its measured place."], "notes_on_the_results": {"notes": ["Relaxed NaSc(SeO₃)₂: space group Pnma, 40 atoms in the primitive cell, 15.35 Å³ per atom, 3.48 g/cm³", "Neighbours: Na has 8 O (4 at 2.50 to 2.62 and 4 at 2.95 to 2.99 Å) [1 more O at 3.49 Å]. Sc has 6 O (1 at 2.10, 3 at 2.14 and 2 at 2.17 Å) [ScO₆ octahedron, angles 83 to 94°]. Se1 and Se2 have 3 O at 1.75 to 1.76 Å [SeO₃ trigonal pyramid]. O1 has 1 Se at 1.75 Å, 1 Sc at 2.14 Å (Se–O–Sc 130°) and 2 Na at 2.99 Å. O2 has 1 Se at 1.75 Å and 1 Sc at 2.10 Å (Se–O–Sc 134°). O3 has 1 Se at 1.76 Å, 1 Sc at 2.17 Å (Se–O–Sc 133°) and 2 Na at 2.50 and 2.62 Å. O4 has 1 Se at 1.76 Å, 1 Sc at 2.14 Å (Se–O–Sc 132°) and 1 Na at 2.95 Å. The shortest Na–Sc distance is 3.57 Å and Na–Na 3.90 Å.", "Formation energy: −1.882 eV per atom, from bcc Na (space group Im-3m), hcp Sc (space group P6_3/mmc), trigonal Se (space group P3_121) and O₂ molecules.", "Magnetism: no moments survive from a start with parallel spins.", "Band gap (vdW-DF2): 3.71 eV, direct, at Γ."]}, "run_times": {"this_calculation": ["The learned potential PET-MAD, first guess at the structure, which DFT may not use (40 atoms): 17 s on 4 vCPUs (AMD EPYC).", "VASP, vdW-DF2 single point, 2 runs (40 atoms): 3.2 min (12 k-points, spin-polarised, light settings) and 3.5 min (36 k-points) on 32 vCPUs (Intel Xeon).", "The learned potential PET-OMat, finite-difference Hessian to precondition DFT's relaxation (40 atoms): 10 s on 4 vCPUs (Intel Xeon).", "VASP, vdW-DF2 relaxation (40 atoms, 12 k-points, 5 steps): 8.7 min on 32 vCPUs (Intel Xeon).", "VASP, vdW-DF2 single point with band energies (40 atoms, 16 k-points, bands at 81 k-points): 15 min on 32 vCPUs (Intel Xeon).", "Together these used 17 vCPU-hours."]}}